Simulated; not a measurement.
{"formula": "ScAlGe", "space_group": "Cmcm", "property": "phonon-limited electrical resistivity", "method": {"name": "Harmonic phonons and their coupling to the electrons by linear response in r²SCAN, without spin–orbit coupling, and then the Boltzmann equation, whose result our own script scales to the converged plasma energy", "program": "dft", "known_error": "In our tests it gave 0.35 to 1.6 times the measured resistivities of 37 compounds, and typically 0.85 times."}, "notes": ["The mesh of phonons stands for a supercell 11 Å wide. The electrons' smearing of 0.4 eV, with which the phonons were calculated, can hide a weak charge-density wave. For the sums over the Fermi surface, the phonons and their coupling were interpolated onto a much denser mesh.", "The resistivity that is given without an axis is the inverse of the conductivity's mean over directions, the mean free path is a mean too, and the plasma energy a root mean square.", "In our tests on 20 superconductors, λ in r²SCAN was typically 1.5 times the value inferred from experiment."], "caution": "Some of these results are doubtful; see the notes after them.", "structure": {"cell": {"a": 3.916, "b": 9.935, "c": 5.513}, "sites": [["Sc", "4c", 0, 0.3126, 0.25], ["Al", "4a", 0, 0, 0], ["Ge", "4c", 0, 0.6154, 0.25]], "relaxed_in": "r²SCAN", "starting_structure": "a calculated one from the Materials Project"}, "values": {"resistivity_300K_microohm_cm": 21, "resistivity_by_axis_300K_microohm_cm": {"a": 16, "b": 30, "c": 20}, "resistivity_rise_300K_percent_per_K": 0.38, "resistivity_77K_microohm_cm": 2.4, "resistivity_of_8nm_wire_along_best_of_three_axes_300K_microohm_cm": 31, "current_weighted_mean_free_path_300K_nm": 11, "drude_lifetime_300K_fs": 14, "electronic_thermal_conductivity_by_wiedemann_franz_300K_W_per_m_K": 35, "plasma_energy_eV": 4.1, "plasma_energy_by_axis_eV": {"a": 4.6, "b": 3.5, "c": 4.0}, "root_mean_square_fermi_speed_1e6_m_per_s": 0.59, "states_of_both_spins_at_fermi_level_per_eV_per_atom": 0.32, "electron_phonon_coupling_lambda": 0.33, "transport_electron_phonon_coupling": 0.32, "phonon_energy_below_which_half_of_the_transport_coupling_lies_meV": 24, "phonon_energy_below_which_half_of_the_resistivity_at_77K_lies_meV": 18}, "ground_state": {"method": "r²SCAN", "program": "dft", "energy_above_hull_meV_per_atom": 0, "magnetic_order": "none"}, "notes_on_the_results": {"notes": ["In μΩ cm, the resistivity is 1207 times the transport coupling, λ_tr, over the square of the plasma energy in eV, times 0.93 for how fully 300 K excites the phonons, and times 0.94 for the rest: the current favours the states that scatter least, and the bands change within kT of the Fermi level. The rise with temperature and the value at 77 K are by Ziman's formula, which at 77 K lay 10 to 80% above the full Boltzmann equation in our tests.", "The wire is a square one along a, the best of three directions at right angles, whose walls scatter every electron diffusely. Wires in other directions may differ: in our two tests on cubic metals, they gave up to 7% more in NiAl, and about twice as much in ReO₃.", "The mean free path isn't scaled to the converged plasma energy, and its convergence with the mesh for the Fermi surface wasn't checked. With an eighth of the points on the mesh for the Fermi surface, the resistivity comes out 5% lower, and changes by up to 6% along single directions, and the wire's differs by 2%. That is usually mostly the coarser mesh's own error, and no error bar. The full mesh's density of states is within 3% of the converged one. The phonons' own mesh wasn't refined. At q = (0, 0, 0.5), q = (0, 1, 0.5) and q = (0.5, 0.5, 0) in the reciprocal axes of the cell that is given, where a distortion would double the primitive cell, the phonons are merely interpolated, so an instability there could be missed."]}, "run_times": {"this_property": ["r²SCAN single point, 2 runs (6 atoms): 7 s (80 k-points) and 16 s (900 k-points) on 4 vCPUs (AMD EPYC).", "r²SCAN relaxation (6 atoms, 384 k-points, 3 steps): 14 s on 4 vCPUs (AMD EPYC).", "r²SCAN DFPT electron–phonon coupling with its ground state, Boltzmann resistivity and Eliashberg equations (6 atoms, 324 k-points, 12-point q-mesh, 6,144-point fine k- and q-mesh): 24 min on 60 vCPUs (Intel Xeon).", "Together these used 24 vCPU-hours."]}}